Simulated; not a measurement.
{"formula": "Bi5S7", "space_group": "C2/m", "property": "optical response and colour of a metal", "method": {"name": "r²SCAN+rVV10", "program": "dft", "known_error": "In our tests on 21 metals, its reflectance near 633 nm missed the measured one by 4 percentage points in the median, but by 19 to 28 in copper, TiN and AuAl₂, and in an earlier test by 38 in VN."}, "notes": ["The spectrum is that of independent particles, without local fields or spin–orbit coupling. The free electrons' damping isn't calculated, but taken as 0.1 eV. The transitions between bands are smeared by 0.1 eV, and their lifetimes, which would smooth peaks and dips, are left out.", "A reflectance is a flat surface's at normal incidence, and the colour is that of its mirror reflection in daylight. They and ε are means over polarisations. The film is free-standing and has that mean ε, and the sunlight is AM1.5G. The sphere is far smaller than the wavelength, and a value for a range is a mean over photon energy.", "The lowest plasmon is taken as the first energy at which ε₁ rises through zero with an ε₂ under 2, or under 5 if that zero is sharp. The strongest peak of energy loss can lie far higher."], "values": {"unscreened_plasma_energy_of_free_electrons_eV": 2.58, "least_unscreened_plasma_energy_over_polarisations_eV": 1.21, "polarisation_of_plasmon_and_onset": "in the direction in which the crystal conducts best", "lowest_plasmon_eV": 1.32, "interband_onset_eV": null, "width_of_clear_window_above_plasmon_eV": 0.0, "reflectance_percent": {"450 nm": 48, "550 nm": 43, "633 nm": 38, "650 nm": 37}, "permittivity_at_633_nm": {"ε1": 17, "ε2": 4.8}, "interband_ε2": {"0.5 eV": 21, "0.75 eV": 14, "1 eV": 8.5, "1.25 eV": 3.4, "1.5 eV": 1.9, "2 eV": 5.2, "3 eV": 23, "5 eV": 8.0}, "colour_CIELAB": {"L*": 71, "a*": -1, "b*": -7, "C*": 7}, "sunlight_absorbed_by_an_opaque_piece_percent": 60, "daylight_through_a_10_nm_film_percent": 32, "width_of_hyperbolic_range_eV": 0.0, "absorption_of_a_small_sphere_in_water_um2_per_um3": {"400 to 700 nm": 5.2, "700 to 1350 nm": 5.0}, "mean_interband_ε2_from_800_to_2500_nm": 8.7}, "structure": {"cell": {"a": 13.099, "b": 4.137, "c": 11.818, "beta": 105.68}, "sites": [["Bi", "2a", 0, 0, 0], ["Bi", "4i", 0.1194, 0, 0.4348], ["Bi", "4i", 0.3113, 0, 0.1769], ["S", "2d", 0, 0.5, 0.5], ["S", "4i", 0.0476, 0, 0.784], ["S", "4i", 0.2695, 0, 0.6454], ["S", "4i", 0.3433, 0, 0.9571]], "relaxed_in": "r²SCAN+rVV10", "starting_structure": "a calculated one from the Alexandria database"}, "ground_state": {"method": "r²SCAN+rVV10", "program": "dft", "energy_above_hull_meV_per_atom": 69, "magnetic_order": "none"}, "notes_on_the_results": {"notes": ["The free electrons' plasma energy is 2.58 eV (3.4 along b, 2.6 at 4° from a and 1.2 nearly perpendicular to the ab plane). The plasmon is given for light polarised in the direction in which the crystal conducts best. With the transitions between bands, the lowest plasmon lies at 1.32 eV, where that polarisation's ε₁ rises through zero and ε₂, with the free electrons' part, is 3.8. With such a loss a zero counts only if its width is under a fifth of its energy, and this one's width is 0.21 eV, which depends on the assumed damping.", "Up to 8 eV, the mean ε₂ of the transitions between bands has a local peak of 23 at 3.1 eV. For light polarised in the direction in which the crystal conducts best, the ε₂ of the transitions between bands is already over 1 at 0.3 eV, the lowest energy that is looked at, so no onset is given. It is over 1 at the plasmon, so no clear window, in which it would stay under 1, opens there.", "At 633 nm, depending on the polarisation, the reflectance runs from 34 to 40%, a contrast of 6 points.", "Between 0.5 and 5 eV, a small sphere of it in water absorbs with its most prominent peak at 1.26 eV, where its cross-section for each volume is 11 μm² per μm³ and ε is −2.2 + 4.8i for the polarisation that absorbs most. By 5 eV that cross-section has risen further, to 68. The sphere's plasmon needs ε₁ near −3.5 and a small ε₂.", "From 3.31 eV to 4.52 eV, ε₁ is negative for one polarisation and positive for another, and that is the widest of several such stretches. But to count as hyperbolic it has to be larger in size than ε₂ in both, and no such range is 0.05 eV wide. Within that stretch it comes nearest at 3.76 eV, where ε is −6.0 + 21i along b and 4.8 + 17i at 31° from c."]}, "run_times": {"this_property": ["r²SCAN+rVV10 single point with independent-particle optics (12 atoms, 225 k-points, 85 empty bands): 28 min on 16 vCPUs (AMD EPYC)."]}}